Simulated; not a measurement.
{"formula": "AgV4Te8", "space_group": "R-3m", "property": "band gap", "method": {"name": "HSE06, without phonons or spin–orbit coupling", "program": "dft", "known_error": "In our tests HSE06 left no gap in two magnets that are measured to have one of about 1 eV or more."}, "notes": ["The calculation keeps the crystal's symmetry, so it could miss a gap that needs orbitals or charges to order, or atoms to pair.", "The remaining notes are on the crystal's structure and ground state.", "r²SCAN+rVV10 can give a metal moments that are too large, or that the real one lacks, and can choose the wrong order."], "caution": "Some of these results are doubtful; see the notes after them.", "structure": {"cell": {"a": 7.365, "c": 22.071}, "sites": [["Ag", "3a", 0, 0, 0], ["V", "3b", 0, 0, 0.5], ["V", "9d", 0.5, 0, 0.5], ["Te", "6c", 0, 0, 0.2443], ["Te", "18h", 0.1681, 0.8319, 0.0893]], "relaxed_in": "r²SCAN+rVV10", "starting_structure": "a calculated one from the Alexandria database"}, "values": {"band_gap_eV": 0.0}, "ground_state": {"method": "r²SCAN+rVV10", "program": "dft", "energy_above_hull_meV_per_atom": 123, "band_gap_eV": 0.0, "band_gap_with_spin_orbit_eV": 0.0, "magnetic_order": "antiferromagnetic"}, "notes_on_the_results": {"notes": ["HSE06's state is the lower of two that were found with the d or f orbitals filled differently, by 14 meV per atom.", "The remaining notes are on the crystal's structure and ground state.", "Another structure of this formula, one from Alexandria in space group F-43m, lies 53 meV per atom below the crystal."]}, "run_times": {"this_property": ["HSE06 single point with band energies (26 atoms, 16 k-points, bands at 4 k-points, spin-polarised): 16 min on 32 vCPUs (Intel Xeon).", "PBEsol+U single point, 6 runs (26 atoms, 4 k-points, spin-polarised): 20 to 64 s each on 4 vCPUs (Intel Xeon), summing to 4.8 min.", "PBEsol+U search for the lowest filling of the orbitals (26 atoms, 4 k-points, spin-polarised, light settings): 4.5 min on 4 vCPUs (Intel Xeon).", "HSE06 single point with band energies (26 atoms, 16 k-points, bands at 4 k-points, spin-polarised): 5.7 min on 32 vCPUs (Intel Xeon).", "Together these used 12 vCPU-hours."]}}